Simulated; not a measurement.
{"formula": "MgFeRh4Ga2", "space_group": "P4/mmm", "property": "magnetic moments under pressure", "method": {"name": "r²SCAN, from cells of slightly less and more volume with the shape and atoms relaxed, at 0 K", "program": "dft", "known_error": "In our tests of r²SCAN on three strongly magnetic metals, the net moment's fall with pressure was within 12% of the measured one in two of them, but three times too small in YFe₂, and in 29 crystals whose d ln m/d ln V was 1 or more, another meta-GGA found no magnetic order in half, and typically differed by a factor of two in the rest."}, "notes": ["The remaining notes are on the crystal's structure and ground state.", "r²SCAN can give a metal moments that are too large, or that the real one lacks, and can choose the wrong order."], "structure": {"cell": {"a": 4.252, "c": 6.022}, "sites": [["Mg", "1a", 0, 0, 0], ["Fe", "1d", 0.5, 0.5, 0.5], ["Rh", "4i", 0, 0.5, 0.2568], ["Ga", "1b", 0, 0, 0.5], ["Ga", "1c", 0.5, 0.5, 0]], "relaxed_in": "r²SCAN", "starting_structure": "a calculated one from the Open Quantum Materials Database"}, "values": {"log_moment_slope_with_log_volume": 0.31, "hydrostatic_bulk_modulus_GPa": 195}, "ground_state": {"method": "r²SCAN", "program": "dft", "energy_above_hull_meV_per_atom": 0, "magnetic_order": "ferromagnetic"}, "notes_on_the_results": {"notes": ["With 2% less and more volume (steps of 0.02 in ln V), and the shape and atoms relaxed, in the same magnetic order, the pressure changes by +4.08 and −3.70 GPa, which is a bulk modulus of 195 GPa. Each 1% of volume changes a by 0.32% and c by 0.35%.", "The integral of the spin density's size, which is 0.64 μB per atom, changes by −0.61% when squeezed and by +0.62% when stretched, so d ln m/d ln V is 0.31. The net moment changes by −0.008 and +0.009 μB per formula unit."]}, "run_times": {"this_property": ["r²SCAN relaxation in a fixed cell, 5 runs (8 atoms, 768 k-points, spin-polarised): from 9 s to 14 s (both of those: 3 steps) on 16 vCPUs (AMD EPYC), summing to 56 s."]}}